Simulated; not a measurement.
{"formula": "SmAgAs2", "space_group": "P4/nmm", "property": "surface energy and work function", "of": {"face": "(1 1 2)", "termination": "As, with Sm at 0.23 Å beneath it as cut"}, "method": {"name": "r²SCAN on a slab", "program": "our DFT code", "known_error": "In our r²SCAN tests, work functions were 0.2 eV too low on average and up to 0.7 (37 faces of 16 crystals), and five elements' mean surface energies within 21% of measurement; compounds' are untested."}, "notes": ["The surface stress is rough: in our test on one face of a metal, it went from 0.8 to 1.9 N/m with the mesh and the thickness.", "The slab is bare and stoichiometric. A learned potential (PET-OMat) chose its cut and starting positions, from which r²SCAN relaxed it, with its middle held. A reconstruction may have been missed, and no other thickness was tried.", "The remaining notes are on the crystal's structure and ground state.", "A real form can lie above another if it is made at high pressure or temperature. DFT can also misrank two forms, as r²SCAN puts rutile above anatase, and hcp Co above bcc.", "Sm is calculated as trivalent, with its 4f electrons held in the core, so their moment and levels are left out. Its PAW file is pslibrary's, regenerated with an added f projector that was set by agreement with VASP."], "caution": "The crystal's structure or ground state is in some doubt; see the notes after the results.", "structure": {"origin_choice": 2, "cell": {"a": 4.001, "c": 10.571}, "sites": [["Sm", "2c", 0.25, 0.25, 0.2742], ["Ag", "2a", 0.75, 0.25, 0], ["As", "2b", 0.75, 0.25, 0.5], ["As", "2c", 0.25, 0.25, 0.8201]], "relaxed_in": "r²SCAN", "starting_structure": "a calculated one from the Materials Project", "slab": {"atoms": 40, "thickness_A": 12.5, "surface_cell": {"a": 5.66, "b": 11.99, "gamma": 90.0}}}, "values": {"surface_energy_J_per_m2": 0.86, "work_function_eV": 4.35, "tensile_surface_stress_averaged_over_directions_N_per_m": 1.3, "outer_atoms_move_out_from_slab_middle_A": {"As": 0.15}}, "ground_state": {"method": "r²SCAN", "program": "our DFT code", "energy_above_hull_meV_per_atom": 14, "magnetic_order_without_4f_moments": "none"}, "notes_on_the_results": {"notes": ["The cut breaks 11.8 Sm–As (3.00 to 3.11 Å), 5.9 Ag–As (2.76 Å), 5.9 Sm–Ag (3.52 Å), 2.9 Ag–Ag (2.83 Å) and 2.9 As–As (2.83 Å) bonds per nm², for the two new faces together.", "The remaining notes are on the crystal's structure and ground state.", "Another structure of this formula, one from the Materials Project in space group Pnma, lies 9 meV per atom below the crystal."]}, "run_times": {"this_property": ["The learned potential PET-OMat, first guess at the structure, which DFT may not use (8 atoms): 8 s on 4 vCPUs (Intel Xeon).", "The learned potential PET-OMat, screening and relaxations of candidate slabs, 3 runs (at most 112 atoms): from 25 s (1 face) to 3.0 min (12 faces) on 16 vCPUs (AMD EPYC), summing to 3.9 min.", "Our DFT code, r²SCAN relaxation in a fixed cell, 3 runs (cell with vacuum): from 28 s (16 atoms, 45 k-points, 6 steps) to 92 s (24 atoms, 36 k-points, 6 steps) on 16 vCPUs, summing to 3.1 min.", "Our DFT code, r²SCAN relaxation in a fixed cell (8 atoms, 81 k-points, cell with vacuum, 4 steps): 30 s on 4 vCPUs (Intel Xeon).", "Our DFT code, r²SCAN single point, 4 runs: from 20 s (16 atoms, 686 k-points) to 77 s (40 atoms, 50 k-points, cell with vacuum) on 16 vCPUs, summing to 2.8 min.", "Our DFT code, r²SCAN single point, 4 runs (8 atoms): from 33 s (1,372 k-points) to 2.5 min (1,300 k-points) on 4 vCPUs (Intel Xeon), summing to 4.7 min.", "Together these used 3.0 vCPU-hours.", "These runs were for 4 cuts of its faces together."]}}